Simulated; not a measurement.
{"formula": "Rb2MgHf2O6", "space_group": "R-3", "property": "band gap", "method": {"name": "HSE06, without phonons or spin–orbit coupling, but for the values that name the coupling", "program": "dft", "known_error": "In our tests on crystals other than halides to which it gave 4 to 6 eV, HSE06 missed 14 measured band gaps by 0.4 eV on average, nearly always too narrow, and 28 edges of absorption by as much, either way."}, "notes": ["The change that spin–orbit coupling makes to the gap is from HSE06 made self-consistent with it."], "structure": {"cell": {"a": 5.507, "c": 19.741}, "sites": [["Rb", "6c", 0, 0, 0.1632], ["Mg", "3a", 0, 0, 0], ["Hf", "6c", 0, 0, 0.3412], ["O", "18f", 0.0032, 0.3249, 0.2798]], "relaxed_in": "r²SCAN", "starting_structure": "a calculated one, made by putting other elements into a structure from the Materials Project or the Crystallography Open Database and relaxing it with the learned potential PET-OMat"}, "values": {"band_gap_eV": 5.67, "gap_type": "direct", "valence_top_at": "Γ", "conduction_bottom_at": "Γ", "least_direct_gap_eV": 5.67, "band_gap_with_spin_orbit_eV": 5.61, "least_direct_gap_with_spin_orbit_eV": 5.61}, "ground_state": {"method": "r²SCAN", "program": "dft", "energy_above_hull_meV_per_atom": 44, "band_gap_eV": 4.68, "band_gap_with_spin_orbit_eV": 4.63, "magnetic_order": "none"}, "run_times": {"this_property": ["HSE06 single point with band energies (11 atoms, 32 k-points, bands at 1 k-point): 10 s on 16 vCPUs (AMD EPYC).", "HSE06 single point (11 atoms, 25 k-points): 9 s on 16 vCPUs (Intel Xeon).", "HSE06+SOC single point (11 atoms, 25 k-points): 41 s on 16 vCPUs (Intel Xeon).", "Together these used 16 vCPU-minutes."]}}